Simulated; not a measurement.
{"formula": "Ca2RhIn3", "space_group": "P6_3/mmc", "property": "plasma frequency and Fermi velocity", "method": {"name": "r²SCAN", "program": "The DFT code and BoltzTraP2 26.3.1", "known_error": "In our tests on 28 metals, its plasma frequencies missed the measured ones by 13% in the median and were mostly too high, most of all in the magnets Fe and FeSn, at 1.7 and 2.6 times the measured."}, "notes": ["BoltzTraP2 interpolated the bands from 7623 irreducible k-points. The sums over the Fermi surface are at 300 K, without spin–orbit coupling. The plasma frequency is Drude's, unscreened. All electrons are taken to have one mean free path λ, which isn't calculated. Correlations that make electrons heavier are left out."], "structure": {"cell": {"a": 5.938, "c": 9.154}, "sites": [["Ca", "4f", "1/3", "2/3", 0.0539], ["Rh", "2a", 0, 0, 0], ["In", "6h", 0.8366, 0.6732, 0.25]], "relaxed_in": "r²SCAN", "starting_structure": "a calculated one from the Alexandria database"}, "values": {"plasma_frequency_eV": 3.79, "rms_fermi_velocity_1e5_m_per_s": 5.2, "resistivity_times_mean_free_path_1e-16_ohm_m2": 18.6, "lowest_plasma_frequency_eV": 3.4, "highest_plasma_frequency_eV": 3.98, "resistivity_times_mean_free_path_along_best_axis_1e-16_ohm_m2": 17.1, "resistivity_times_mean_free_path_along_worst_axis_1e-16_ohm_m2": 22.6}, "ground_state": {"method": "r²SCAN", "program": "dft", "energy_above_hull_meV_per_atom": 39, "magnetic_order": "none"}, "notes_on_the_results": {"notes": ["The plasma frequency is 3.98 eV in the ab plane and 3.40 along c, with a root mean square of 3.79. On their own k-mesh, these sums have 0.48 states per eV and atom at the Fermi level.", "The resistivity times λ is 17.1 × 10⁻¹⁶ Ω m² in the ab plane and 22.6 along c, with a harmonic mean of 18.6."]}, "run_times": {"this_property": ["r²SCAN single point with band energies (12 atoms, 245 k-points, bands at 30 k-points): 21 s on 4 vCPUs (AMD EPYC).", "r²SCAN single point with band energies, 17 runs (12 atoms, 245 k-points): from 10 s (bands at 64 k-points) to 60 s (bands at 1,525 k-points) on 16 vCPUs (AMD EPYC), summing to 10 min.", "BoltzTraP2, band interpolation and Boltzmann transport, 6 runs (12 atoms): from 4 s (5 bands, 30 irreducible k-points) to 87 s (6 bands, 2,760 irreducible k-points) on 4 vCPUs (AMD EPYC), summing to 2.0 min.", "BoltzTraP2, band interpolation and Boltzmann transport (12 atoms, 6 bands, 7,623 irreducible k-points): 10 min on 32 vCPUs (AMD EPYC).", "Together these used 8.4 vCPU-hours."]}}